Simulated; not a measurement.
{"material": "amorphous Si₇₀N₃₀ at 2.268 g/cm³", "nominal_atomic_percent": {"N": 30.0, "Si": 70.0}, "how_its_cells_were_made": "Learned potentials (NEPs) cooled 6 melts of about 100 atoms (starting temperature 3100 to 3300 K) at 5.5 to 23 K/ps, at the stated density. Of several coolings of each, the amorphous one of lowest energy was annealed by the learned potential PET-MAD. The amorphous ones were 6 from NEP89. VASP, in r²SCAN+rVV10 without spin, then relaxed each glass's atoms at 0 K. Springs hindered gas molecules from forming while it was hot. The density is an input. So fast a quench leaves far more dangling bonds than a real film has, and the composition may really crystallise or unmix.", "cells": 6, "density": {"method": "It's an input.", "g_per_cm3": 2.27}, "pressure": {"method": "The static pressure at that density, in r²SCAN+rVV10 by our DFT code.", "known_error": "It was within 1.5 GPa of VASP's in 19 films. It depends on the quench, and isn't a prediction of a deposited film's stress.", "gpa": -4.7}, "thermal_conductivity": {"method": "Calculated by the harmonic theory of Allen and Feldman, in r²SCAN+rVV10 without spin, by our plane-wave PAW DFT code. That relaxed each cell's atoms again at its volume, to 0.003 eV/Å, and found its force constants by perturbation theory, at 500 eV and the k-point (¼, ¼, ¼). They were interpolated to 4×4×4 wavevectors, with the long-ranged forces of the Born charges. Those forces are left out in cells 1, 2, 5 and 6, where the filled and empty levels at that k-point, which may be a defect's, lie within 0.5 eV, and the levels there are smeared by 0.05 eV. A mode's diffusivity sums its couplings to the others by the heat flux, and we gave that sum's delta function a Gaussian's standard deviation of 1.3 meV, which is four spacings of the lower half of the modes. The modes have Bose–Einstein statistics, and the structure is frozen at every temperature. Anharmonicity, the long free paths of sound waves, any electrons' heat and a film's interfaces are left out.", "known_error": "It failed its check, and can read far too low. For 17 films of silicon nitride, silicon and carbon at room temperature, it gave a median 0.7 of the measured value, and 0.4 to 1.0 for eight in ten. It told them apart no better than one constant does. Hydrogenated silicon came out at a third of the measured value, and a bulk diamond-like carbon at under a tenth. Three carbon films read 0.8 to 1.5 at room temperature, and 0.4 to 0.9 at 100 K.", "numerical_tests": "In tests on ten networks' cells, more k-points moved the value at 300 K by 1% or less, and the Born charges' forces by up to 3%. Twice the atoms raised silicon's by 11%. VASP's force constants, with our own sum, agreed within about 1% in one cell.", "cautions": ["Some of these results are doubtful; see the notes after them."], "at_300_k_w_per_m_k": 0.734, "its_standard_error_over_the_cells": 0.02, "by_cell_at_300_k_w_per_m_k": {"1": 0.697, "2": 0.739, "3": 0.787, "4": 0.763, "5": 0.686, "6": 0.734}, "thermal_diffusivity_at_300_k_mm2_per_s": 0.444, "by_temperature_w_per_m_k": {"100 K": 0.387, "150 K": 0.541, "200 K": 0.636, "250 K": 0.695, "300 K": 0.734, "400 K": 0.78, "500 K": 0.805, "600 K": 0.819}, "notes_on_the_results": {"cautions": ["In cells 3, 4, 5 and 6, halving or doubling the Gaussian changes the value at 100 K by 11 to 18%."]}}, "minimum_thermal_conductivity": {"method": "Cahill and Pohl's formula, for comparison, with the speeds of sound from Voigt's averages of VASP's r²SCAN+rVV10 elastic constants. For those a learned potential proposed how the ions follow a strain.", "known_error": "For 17 films, the value at 300 K was a median 0.75 of the measured one, and 0.55 to 1.5 for eight in ten. It told them apart no better than one constant does.", "longitudinal_and_transverse_speeds_km_per_s": [7.72, 4.68], "at_300_k_w_per_m_k": 1.1, "at_high_temperature_w_per_m_k": 1.4}, "thermodynamics": {"method": "Our harmonic sums over the same r²SCAN+rVV10 modes of our DFT code, at constant volume.", "known_error": "They weren't checked against measurements. They leave out anharmonicity, expansion, the glass transition and the configurational entropy.", "heat_capacity_j_per_g_k": {"100 K": 0.248, "150 K": 0.416, "200 K": 0.549, "250 K": 0.651, "300 K": 0.729, "400 K": 0.833, "500 K": 0.896, "600 K": 0.936}, "vibrational_entropy_at_300_k_j_per_k_and_mole_of_atoms": 15.8, "zero_point_energy_mev_per_atom": 81.0}, "vibrations": {"method": "Our sums over the same harmonic r²SCAN+rVV10 modes and Allen–Feldman diffusivities of our DFT code, with the cells pooled. A participation ratio is 1 where all atoms share a mode's energy equally.", "known_error": "They weren't checked against measurements. In four cells of various glasses, VASP's wavenumbers agreed within about 5 cm⁻¹ (root mean square). So small a cell describes the lowest band poorly, and overstates a localised mode's participation ratio.", "columns": ["per cent of the modes", "their mean diffusivity in mm²/s", "per cent of the conductivity at 300 K", "their mean participation ratio at Γ", "per cent of the infrared intensity at Γ, by the Born charges of cells 3 and 4"], "by_wavenumber_per_cm": {"0 to 100": [2.9, 1.636, 15.4, 0.18, 0.1], "100 to 200": [15.8, 0.663, 32.3, 0.41, 0.7], "200 to 300": [15.8, 0.545, 24.7, 0.49, 1.1], "300 to 400": [18.1, 0.373, 17.4, 0.45, 2.7], "400 to 500": [16.4, 0.186, 6.9, 0.34, 6.4], "500 to 600": [7.6, 0.121, 1.7, 0.23, 4.8], "600 to 700": [4.1, 0.071, 0.5, 0.17, 5.2], "700 to 800": [5.4, 0.049, 0.3, 0.08, 27.7], "800 to 900": [7.9, 0.079, 0.6, 0.13, 37.8], "900 to 1000": [4.8, 0.059, 0.2, 0.1, 11.3], "1000 to 1100": [1.0, 0.025, 0.0, 0.06, 2.1], "1100 to 1200": [0.1, 0.0, 0.0, 0.02, 0.1]}}, "notes_on_the_results": {"remarks": ["The cells that count have small voids, as 2% of their volume lies over 2.5 Å from any atom."]}, "run_times": ["r²SCAN+rVV10 relaxation, perturbation theory and Allen–Feldman sums in our DFT code, 4 runs (100 atoms): 606 to 677 s each on 16 vCPUs (AMD EPYC).", "r²SCAN+rVV10 relaxation, perturbation theory with a field and Allen–Feldman sums in our DFT code, 2 runs (100 atoms): 814 to 903 s each on 16 vCPUs (AMD EPYC)."]}